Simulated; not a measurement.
{"formula": "Cs2Li2CdCl6", "space_group": "C2/m", "property": "refractive index and optical absorption", "method": {"name": "r²SCAN+rVV10 by independent particles, moved to HSE06's gap, without excitons, local fields, phonons or spin–orbit coupling", "program": "dft", "known_error": "In our tests on 54 crystals with direct gaps over 1.2 eV, it missed the refractive index measured below the gap by 3% on average, while Abbe numbers were about a quarter too high, and absorption near the edge was often only half the measured."}, "notes": ["The onsets rest on HSE06's gap, which is too narrow in such halides, and leave out excitons, which lower a real edge and so take back part of that error. In our tests on five, that gap lay from 1.5 eV under the measured edge of absorption to 0.3 above it.", "The remaining notes are on the crystal's structure and ground state.", "The gap of a halide in r²SCAN+rVV10 is typically 25 to 35% too narrow, by our tests."], "structure": {"cell": {"a": 12.863, "b": 7.32, "c": 7.451, "beta": 117.68}, "sites": [["Cs", "4i", 0.2237, 0, 0.6865], ["Li", "4i", 0.4212, 0, 0.2471], ["Cd", "2a", 0, 0, 0], ["Cl", "4i", 0.2334, 0, 0.1779], ["Cl", "8j", 0.0211, 0.245, 0.2692]], "relaxed_in": "r²SCAN+rVV10", "starting_structure": "a calculated one from the Alexandria database"}, "values": {"refractive_index_at_long_wavelengths": 1.66, "electronic_permittivity": 2.76, "refractive_index_at_589_nm": 1.68, "refractive_index_at_589_nm_by_polarisation": {"at 15° from a": 1.68, "along b": 1.68, "at 43° from c": 1.69}, "birefringence_at_long_wavelengths": 0.013, "birefringence_at_589_nm": 0.014, "abbe_number": 45, "onset_of_direct_absorption_at_1_per_μm_eV": 5.68, "onset_above_band_gap_eV": 0.42, "onset_of_direct_absorption_at_10_per_μm_eV": 6.35, "direct_absorption_at_589_nm_per_μm": 0, "efficiency_of_an_ideal_solar_cell_0.5_μm_thick_by_direct_absorption_percent": 0.0}, "ground_state": {"method": "r²SCAN+rVV10", "program": "dft", "energy_above_hull_meV_per_atom": 61, "magnetic_order": "none"}, "notes_on_the_results": {"notes": ["Every transition is moved up by 0.80 eV, which makes the least direct gap 5.27 eV, as in HSE06. That is also its band gap.", "The transition across r²SCAN+rVV10's least direct gap, at Γ, is forbidden or nearly so: its Kane energy 2|p|²/m is under 0.01 eV. The first transition at that point whose mean Kane energy is 1 eV or more lies 0.39 eV higher.", "Direct absorption that is under 1 per μm, but can still matter in a thick piece, begins at the least direct gap of 5.27 eV.", "Some polarisation reaches 1 per μm at 5.64 eV, and at 5.85 eV all of them do, a spread of 0.20 eV. The first polarisation lies at 15° from c and the last at 39° from a, 86° apart.", "Up to 12 eV, the mean ε₂, smoothed by 0.1 eV, has peaks of 0.79 at 6.6 eV, 3.9 at 8.3 eV and 3.2 at 11.1 eV."]}, "run_times": {"this_property": ["HSE06 single point with band energies (11 atoms, 3×3×3 k-mesh, bands at 5 k-points): 64 s on 16 vCPUs (Intel Xeon).", "r²SCAN+rVV10 single point with independent-particle optics (11 atoms, 60 k-points, 99 bands, k·p interpolation between the k-points): 40 s on 4 vCPUs (Intel Xeon).", "r²SCAN+rVV10 single point with independent-particle optics (11 atoms, 60 k-points, 1 k-point for the optics, 28 empty bands): 34 s on 4 vCPUs (Intel Xeon).", "Together these used 22 vCPU-minutes."]}}